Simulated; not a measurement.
{"property": "hyperfine couplings of a paramagnetic defect, as ESR and ENDOR would see them", "host": "β-Si₃N₄", "formula": "Si3N4", "defect": "Ge on a site of N", "symbol": "Ge_N", "charge": -2, "spin_S": "1/2", "lies_on": "site 2 of N's 2 kinds (3 Si at a mean 1.74 Å in the crystal)", "method": "Every coupling is calculated by DFT, and not measured, in the plane-wave PAW program VASP 6.6.1 (a patched build), with the tensors as in Szász, Hornos, Marsman and Gali (Phys. Rev. B 88, 075202). Each is under its method's name: the screened hybrid HSE06; DD-PBE0, an unscreened hybrid with a share of 1/ε∞ = 0.248 of exact exchange (with ε∞ from r²SCAN in our DFT code); the meta-GGA r²SCAN; or the GGA PBEsol. With less exact exchange a trapped carrier tends to spread further. The cell has 168 sites, on r²SCAN's lattice from our DFT code, with the Γ point alone, a cutoff of 400 eV and the PAW files Ge_d_GW, N and Si_GW. The starting structure and the spin came from an earlier search over sites, shapes and spins, in r²SCAN and HSE06 in our DFT code. HSE06 relaxed it at that spin, aiming at forces under 0.05 eV/Å. Each method was then made self-consistent at that one structure and spin, from HSE06's orbitals. The contact term includes VASP's perturbative term for the core's polarisation at N, which VASP finds with a GGA's potential in every method. It leaves out the frozen core's polarisation at Ge and Si. The calculation is scalar-relativistic, with no spin–orbit coupling, and so has no g shift and no orbital term. It has no vibrations either. Nuclear spins, moments and abundances are from EasySpin's table, after Stone (IAEA INDC(NDS)-0658 and 0650).", "lab_check": "For nuclei other than transition-metal guests' own, the method passed its check against 73 measured couplings of 45 centres: HSE06's median error in a coupling's size was 7%, with 65 within 30%. DD-PBE0's was 7%, r²SCAN's 10% and PBEsol's 19%. HSE06's median error in 16 measured quadrupole couplings' sizes was 8%, and 58 of 71 centres had the point group of their source's model. Signs weren't checked, and many of the measured values were read from abstracts or from others' tables. Another 8 measured centres have no finished calculation.", "known_error": "In tests in HSE06 on a few centres, the largest coupling of the atom with the most spin changed by up to 7% in a cell twice as large (5 centres, in SiC, AlN, Si₃N₄ and HfO₂), by up to 3% with a higher cutoff and finer grids (9 centres), and by under 1% when relaxed further (10). In the first two of those tests, weaker couplings changed by up to 11% and 6%. All of those were at the Γ point. For five more centres in smaller cells of InGaZnO₄, In₂O₃ and ZnO, three of them at a mean-value point, the higher cutoff and finer grids changed none by over 4%. In narrower gaps the spin reaches further, and the errors are larger: for Se⁺ in Si, in PBEsol, 512 sites on a mesh changed the nearest Si's coupling by about 20%, and a weaker one by over a factor of two. Each PAW file was tested on a few small radicals or free ions, against all-electron X2C in PySCF in the same functional, with the coupling's operator by our own code. Each isotope below has VASP's error in a for the worst test with s-like spin, and for the worst with pure p or d spin, whose a comes from polarisation alone, where there was such a test. Those errors are percentages of the all-electron HSE06 value, and a positive one lies on the side away from zero. With p or d spin, much of r²SCAN's and PBEsol's difference from HSE06 in a is this error in the core's treatment, so b and the atoms' spins compare the functionals more fairly. The field gradients weren't tested in that way. Quadrupole couplings of B, Zn, Ga, Ge and In may be somewhat off. Searching 47 defects again, with three times the random moves, found a state that was over 0.1 eV lower at 5 of their 154 stable charges (3%), all in oxides.", "definitions": "Couplings are for H = S·A·I, with the state's whole spin S, and include the sign of the isotope's magnetic moment. The isotropic part a is the contact term. The axial part b is half of the dipolar principal value of largest size, so an axial tensor has a + 2b along its axis and a − b across it. At g = 2, 28.0 MHz splits a line by 1 mT. Vzz is the electric field gradient's principal value of largest size, and η is |Vxx − Vyy|/|Vzz|. In the methods other than HSE06, b and Vzz are from the principal values whose axes lie nearest to HSE06's. An atom's spin is the net spin, in electrons, of all the space that is nearer to it than to any other atom, so a vacancy's is shared among its neighbours. The parts by angular momentum are those within its PAW sphere, which misses much of a diffuse orbital and can take in some of a neighbour's. Places are in Å from the defect's middle. They and the axes are in the Cartesian frame of the primitive cell below. A small v is a vacancy.", "notes": ["In the search this charge was never the lowest, at any Fermi level in the gap, so it would be seen only out of equilibrium, as after light or irradiation."], "structure_in_HSE06": {"in_words": "One Ge lies between the sites, with 4 Si at 2.19 to 2.83 Å. A 3-fold site of N is empty, 1.14 Å from the Ge.", "atoms_as_element_x_y_z_spin": ["Ge 0.56 -0.10 0.00 0.00", "Si -0.53 1.06 -1.55 0.00", "Si -0.53 1.06 1.55 0.00", "Si -0.20 -2.16 0.00 0.32"]}, "spin_on_all_atoms_by_element": {"HSE06": {"Ge": 0.0, "N": 0.37, "Si": 0.62}, "DD-PBE0": {"Ge": 0.0, "N": 0.37, "Si": 0.62}, "r²SCAN": {"Ge": 0.0, "N": 0.38, "Si": 0.62}, "PBEsol": {"Ge": 0.01, "N": 0.38, "Si": 0.62}}, "isotopes": {"⁷³Ge": {"I": "9/2", "γ/2π_MHz/T": -1.49, "Q_barn": -0.19, "natural_abundance_percent": 7.73, "tests_on_radicals": {"with s-like spin": {"all_electron_a_in_HSE06_MHz": -209, "VASP's_error_percent": {"HSE06": -3, "r²SCAN": -4, "PBEsol": 0}}, "with pure p spin": {"all_electron_a_in_HSE06_MHz": -60.2, "VASP's_error_percent": {"HSE06": -12, "r²SCAN": -18, "PBEsol": 1}}, "VASP's_error_in_b_in_HSE06_percent": -1}}, "²⁹Si": {"I": "1/2", "γ/2π_MHz/T": -8.465, "natural_abundance_percent": 4.6832, "tests_on_radicals": {"with s-like spin": {"all_electron_a_in_HSE06_MHz": -416, "VASP's_error_percent": {"HSE06": 1, "r²SCAN": -5, "PBEsol": 2}}, "with pure p spin": {"all_electron_a_in_HSE06_MHz": -145, "VASP's_error_percent": {"HSE06": 3, "r²SCAN": -15, "PBEsol": 8}}, "VASP's_error_in_b_in_HSE06_percent": -1}}, "¹⁴N": {"I": "1", "γ/2π_MHz/T": 3.078, "Q_barn": 0.02044, "natural_abundance_percent": 99.632, "tests_on_radicals": {"with s-like spin": {"all_electron_a_in_HSE06_MHz": 127, "VASP's_error_percent": {"HSE06": 2, "r²SCAN": 13, "PBEsol": 5}}, "with pure p spin": {"all_electron_a_in_HSE06_MHz": 26.2, "VASP's_error_percent": {"HSE06": 6, "r²SCAN": 67, "PBEsol": 22}}, "VASP's_error_in_b_in_HSE06_percent": 3}}}, "about_the_shells": "No symmetry was imposed on the runs. The approximate point group has those of the crystal's operations that keep the nearby atoms within 0.07 Å (0.2 Å in a flexible network, if its bonds match), and the main spins and their couplings within 15%, in HSE06 or on a mesh if one was run. Spins and tensors are averaged over it, since the supercell and its k-point often have less symmetry than the defect. Where they split like nuclei by more than that, the group found is too low. A shell is the nuclei of one element that lie about as far from the defect's middle and whose principal values match within about 5% of the largest, by symmetry or by chance. Its values are their mean, and its place, neighbours and axis are those of one of them. Only the defect's own atoms, those with the most spin and the most strongly coupled are given, and none that lies nearly as close to the defect's image in the next cell. The values are for one frozen structure, whose spin can be gathered on fewer atoms than ESR finds. A real centre that hops or tunnels between like distortions shows their average, and one on another of the host's sites may differ.", "approximate_point_group": "Cs", "shells": [{"nucleus": "⁷³Ge", "count": 1, "role": "the defect's own", "place_Å": "0.56 -0.10 0.00", "from_the_nearest_atom_with_the_most_spin_Å": 2.19, "neighbours": "3 Si at 2.19 to 2.22 Å", "spin_on_each_atom": {"HSE06": 0.004, "DD-PBE0": 0.004, "r²SCAN": 0.002, "PBEsol": 0.006}, "spin_in_its_sphere_in_HSE06": {"s": -0.001, "p": -0.003, "d": 0.002}, "isotropic_a_MHz": {"HSE06": 2.21, "DD-PBE0": 2.23, "r²SCAN": 2.5, "PBEsol": 1.55}, "axial_b_MHz": {"HSE06": 0.21, "DD-PBE0": 0.21, "r²SCAN": 0.28, "PBEsol": 0.13}, "principal_values_in_HSE06_MHz": [2.63, 2.02, 1.99], "axis_of_b_in_HSE06": "0.22 0.98 0.00", "quadrupole_coupling_eQVzz/h_MHz": {"HSE06": 52.9, "DD-PBE0": 52.9, "r²SCAN": 51.0, "PBEsol": 48.0}, "η_in_HSE06": 0.6}, {"nucleus": "²⁹Si", "count": 1, "role": "the one with the most spin in HSE06", "place_Å": "-0.20 -2.16 0.00", "neighbours": "3 N at 1.77 to 1.83 Å and 1 Ge at 2.19 Å", "spin_on_each_atom": {"HSE06": 0.318, "DD-PBE0": 0.318, "r²SCAN": 0.315, "PBEsol": 0.289}, "spin_in_its_sphere_in_HSE06": {"s": 0.039, "p": 0.081, "d": 0.032}, "isotropic_a_MHz": {"HSE06": -357, "DD-PBE0": -356, "r²SCAN": -360, "PBEsol": -355}, "axial_b_MHz": {"HSE06": -29.3, "DD-PBE0": -29.3, "r²SCAN": -28.9, "PBEsol": -25.9}, "principal_values_in_HSE06_MHz": [-415, -331, -324], "axis_of_b_in_HSE06": "0.73 -0.68 0.00"}, {"nucleus": "²⁹Si", "count": 2, "place_Å": "-0.41 -1.64 -3.00", "from_the_nearest_atom_with_the_most_spin_Å": 3.05, "neighbours": "4 N at 1.67 to 1.74 Å", "spin_on_each_atom": {"HSE06": 0.032, "DD-PBE0": 0.032, "r²SCAN": 0.034, "PBEsol": 0.034}, "spin_in_its_sphere_in_HSE06": {"s": 0.012, "p": 0.016, "d": 0.003}, "isotropic_a_MHz": {"HSE06": -111, "DD-PBE0": -111, "r²SCAN": -117, "PBEsol": -115}, "axial_b_MHz": {"HSE06": -5.94, "DD-PBE0": -5.95, "r²SCAN": -6.1, "PBEsol": -5.71}, "principal_values_in_HSE06_MHz": [-123, -105, -105], "axis_of_b_in_HSE06": "0.69 -0.48 0.54"}, {"nucleus": "¹⁴N", "count": 2, "place_Å": "0.38 -2.38 1.72", "from_the_nearest_atom_with_the_most_spin_Å": 1.83, "neighbours": "3 Si at 1.67 to 1.83 Å", "spin_on_each_atom": {"HSE06": 0.101, "DD-PBE0": 0.101, "r²SCAN": 0.101, "PBEsol": 0.096}, "spin_in_its_sphere_in_HSE06": {"s": 0.021, "p": 0.047}, "isotropic_a_MHz": {"HSE06": 65.7, "DD-PBE0": 65.8, "r²SCAN": 69.2, "PBEsol": 60.6}, "core's_part_of_a_in_HSE06_MHz": -2.4, "axial_b_MHz": {"HSE06": 3.74, "DD-PBE0": 3.76, "r²SCAN": 3.82, "PBEsol": 3.51}, "principal_values_in_HSE06_MHz": [73.2, 62.2, 61.8], "axis_of_b_in_HSE06": "-0.10 0.18 0.98", "quadrupole_coupling_eQVzz/h_MHz": {"HSE06": -1.79, "DD-PBE0": -1.8, "r²SCAN": -1.78, "PBEsol": -1.67}, "η_in_HSE06": 0.4}, {"nucleus": "²⁹Si", "count": 1, "place_Å": "4.25 -1.27 0.00", "from_the_nearest_atom_with_the_most_spin_Å": 4.54, "neighbours": "4 N at 1.72 to 1.74 Å", "spin_on_each_atom": {"HSE06": 0.019, "DD-PBE0": 0.019, "r²SCAN": 0.021, "PBEsol": 0.02}, "spin_in_its_sphere_in_HSE06": {"s": 0.006, "p": 0.009, "d": 0.002}, "isotropic_a_MHz": {"HSE06": -61.1, "DD-PBE0": -60.9, "r²SCAN": -66.9, "PBEsol": -67.7}, "axial_b_MHz": {"HSE06": -3.56, "DD-PBE0": -3.57, "r²SCAN": -3.74, "PBEsol": -3.44}, "principal_values_in_HSE06_MHz": [-68.2, -57.7, -57.4], "axis_of_b_in_HSE06": "0.62 0.79 0.00"}, {"nucleus": "¹⁴N", "count": 1, "place_Å": "2.89 -2.33 0.00", "from_the_nearest_atom_with_the_most_spin_Å": 3.09, "neighbours": "3 Si at 1.72 to 1.76 Å", "spin_on_each_atom": {"HSE06": 0.057, "DD-PBE0": 0.058, "r²SCAN": 0.059, "PBEsol": 0.055}, "spin_in_its_sphere_in_HSE06": {"s": 0.009, "p": 0.019}, "isotropic_a_MHz": {"HSE06": 29.0, "DD-PBE0": 29.0, "r²SCAN": 32.0, "PBEsol": 26.5}, "core's_part_of_a_in_HSE06_MHz": -0.97, "axial_b_MHz": {"HSE06": 1.76, "DD-PBE0": 1.77, "r²SCAN": 1.84, "PBEsol": 1.63}, "principal_values_in_HSE06_MHz": [32.5, 27.3, 27.1], "axis_of_b_in_HSE06": "1.00 0.03 0.00", "quadrupole_coupling_eQVzz/h_MHz": {"HSE06": -2.3, "DD-PBE0": -2.3, "r²SCAN": -2.27, "PBEsol": -2.13}, "η_in_HSE06": 0.06}, {"nucleus": "¹⁴N", "count": 2, "place_Å": "0.46 -2.07 4.45", "from_the_nearest_atom_with_the_most_spin_Å": 4.5, "neighbours": "3 Si at 1.71 to 1.74 Å", "spin_on_each_atom": {"HSE06": 0.008, "DD-PBE0": 0.008, "r²SCAN": 0.008, "PBEsol": 0.009}, "spin_in_its_sphere_in_HSE06": {"s": 0.002, "p": 0.003}, "isotropic_a_MHz": {"HSE06": 5.5, "DD-PBE0": 5.47, "r²SCAN": 6.07, "PBEsol": 6.46}, "core's_part_of_a_in_HSE06_MHz": -0.11, "axial_b_MHz": {"HSE06": 0.31, "DD-PBE0": 0.31, "r²SCAN": 0.31, "PBEsol": 0.29}, "principal_values_in_HSE06_MHz": [6.12, 5.25, 5.15], "axis_of_b_in_HSE06": "0.17 0.17 0.97", "quadrupole_coupling_eQVzz/h_MHz": {"HSE06": -2.09, "DD-PBE0": -2.09, "r²SCAN": -2.02, "PBEsol": -1.95}, "η_in_HSE06": 0.24}, {"nucleus": "¹⁴N", "count": 1, "place_Å": "-0.62 -4.79 0.00", "from_the_nearest_atom_with_the_most_spin_Å": 2.67, "neighbours": "3 Si at 1.74 to 1.75 Å", "spin_on_each_atom": {"HSE06": 0.033, "DD-PBE0": 0.033, "r²SCAN": 0.031, "PBEsol": 0.032}, "spin_in_its_sphere_in_HSE06": {"s": 0.001, "p": 0.009}, "isotropic_a_MHz": {"HSE06": 2.79, "DD-PBE0": 2.8, "r²SCAN": 3.57, "PBEsol": 1.63}, "core's_part_of_a_in_HSE06_MHz": -0.75, "axial_b_MHz": {"HSE06": 1.0, "DD-PBE0": 1.0, "r²SCAN": 1.03, "PBEsol": 0.91}, "principal_values_in_HSE06_MHz": [4.78, 1.8, 1.78], "axis_of_b_in_HSE06": "0.39 0.92 0.00", "quadrupole_coupling_eQVzz/h_MHz": {"HSE06": -2.11, "DD-PBE0": -2.12, "r²SCAN": -2.05, "PBEsol": -1.91}, "η_in_HSE06": 0.14}], "agreement_between_methods": {"about": "Each is against HSE06. The overlap is 1 − Σ|s − s′|/Σ(|s| + |s′|) over all atoms, and is 1 where their spins are the same. The counts and the mean are over the shells above that have a principal value of 5 MHz or more in HSE06, and the mean is of the changes' sizes, in the principal value whose axis lies nearest to that of HSE06's largest. DD-PBE0 has nearly HSE06's share of exact exchange in this host, so their agreement is little test.", "DD-PBE0": {"overlap_of_the_atoms'_spins": 1.0, "shells_with_the_same_sign_of_a": "6 of 6", "same_strongest_shell": true, "mean_change_in_the_largest_principal_value_percent": 0}, "r²SCAN": {"overlap_of_the_atoms'_spins": 0.99, "shells_with_the_same_sign_of_a": "6 of 6", "same_strongest_shell": true, "mean_change_in_the_largest_principal_value_percent": 6}, "PBEsol": {"overlap_of_the_atoms'_spins": 0.95, "shells_with_the_same_sign_of_a": "6 of 6", "same_strongest_shell": true, "mean_change_in_the_largest_principal_value_percent": 8}}, "host_crystal": {"space_group": "P6_3/m", "primitive_cell_Å": ["0.0000 0.0000 -2.9061", "3.8027 -6.5865 0.0000", "-7.6055 0.0000 0.0000"], "supercell_matrix": [[0, 2, 1], [0, 1, -1], [-4, -1, 0]], "nearest_image_Å": 13.2}, "run_times": ["a rough start in PBEsol or PBEsol+U, an HSE06 relaxation, and the couplings in HSE06 and then in the three other methods, in VASP (168 atoms): 3,983 s on 16 vCPUs (AMD EPYC)."]}